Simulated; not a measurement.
{"defect": "H in place of O", "place": "1.2 Å from the electrode's outer plane at interface 2", "stack": "orthorhombic Hf₀.₅Zr₀.₅O₂ between TiN(111) electrodes with 5.6 more O per nm²", "series": ["H in place of O, in a stack of orthorhombic Hf₀.₅Zr₀.₅O₂ between TiN(111) electrodes with 5.6 more O per nm², by its depth", "Impurities in place of O at interface 2, in a stack of orthorhombic Hf₀.₅Zr₀.₅O₂ between TiN(111) electrodes with 5.6 more O per nm², by the element", "H in place of O at the interface, for orthorhombic Hf₀.₅Zr₀.₅O₂ between electrodes, by the electrode"], "model": "The clean cell has 374 atoms and an area of 160 Å², with sides of 15.2 and 10.5 Å. It repeats the electrode and the oxide with no vacuum, so it's a shorted capacitor with two interfaces, whose outer planes of metal are 18.1 Å apart. The electrode is 7 atomic planes of rock-salt TiN(111), ending in Ti. It's strained by +1.6% and +1.3% in the plane, to fit the oxide, which has r²SCAN's lattice. The oxide has 9 O atoms beyond its formula for each interface. Its interior is polarised across the layers, from interface 2 towards interface 1, and its planes of Hf and Zr alternate. From interface 1 to 2, its planes of 12 cations have 20, 24, 25, 24, 24, 24 and 21 O atoms before, between and after them. The oxide's first layer at interface 1 is polarised the other way, which makes a head-to-head wall about 5 Å in, with an extra O atom. The learned potential PET-MAD annealed its faces from 2200 K, with springs that kept the electrode whole and the layers from mixing. r²SCAN took the lowest of 3 such stacks, tried 14 local disturbances on it (none of the last round lowered it by over 0.06 eV), and relaxed its atoms and period. It is one model, and a real interface has many structures. The Zr atoms at the head-to-head wall can trap electrons, which then count in the charge state of a defect beside them.", "method": "Plane-wave PAW DFT, with waves that fade out about a cutoff of 510 eV and end at 561, a shifted 2×2×1 k-mesh and 0.2 eV of Gaussian smearing, extrapolated to none. The meta-GGA r²SCAN relaxed all the atoms. The screened hybrid HSE06, the meta-GGA LAK and the GGA PBEsol are single points on its structures. Each functional's last run had a search for lower electronic states, and a free spin unless a note says otherwise. A hybrid gives the oxide the widest gap of these, and is the least suited to the metal. The learned potential PET-MAD relaxed 15 starts at this site. r²SCAN relaxed 3 of the resulting forms. Before r²SCAN's lowest form was chosen, another learned potential relaxed 64 distortions of the best so far, and r²SCAN relaxed 2 of the new forms that it gave. The lattice is the clean stack's. Every formation energy includes r²SCAN's step to a 4×4×1 mesh, which is −0.01 eV. The oxide's band edges are its bulk's in the same functional, lined up by the potential at its inner atoms. The cell is neutral, so any charge on the defect comes from the electrodes, whose Fermi level sets it. Every value is for this cell's 6.3 × 10¹³ defects per cm², with no correction to a lone defect. Inside the oxide that density favours smaller charges, lowers a positive defect's levels and raises a negative one's. No value has vibrations or temperature.", "known_errors": "Against 10 measured barriers for electrons, in stacks with stoichiometric interfaces, HSE06 was 1.34 eV off on average (42% of their size), mostly too low. That failed our check, as it did no better between like cases than predicting no change. Against 8 measured barriers for electrons, in stacks with oxidised interfaces, HSE06 was 0.80 eV off on average (25% of their size), mostly too low. That failed our check, as it did no better between like cases than predicting no change. A defect's shift of the barrier had the measured sign in 9 of 9 cases in HSE06, as a median over sites, though 7 of those medians were under 0.1 eV. No formation energy or size of a shift was checked. Where this model's barriers differ from a real gate's, a defect inside the oxide can take another charge there, and its energy differs by about its charge times that. In r²SCAN, doubling the cell's area (at one k-point) lowered the formation energies of charged defects inside the oxide by 0.07 to 0.21 eV in HfO₂ (four cases, averaging 3.5% of their mean size) and by 0.4 to 0.5 eV in SiO₂ (three, 23%). It moved two in amorphous Al₂O₃ by −0.1 and +0.7 eV, the second of which had rebuilt the small cell's glass, and two at an interface by up to 0.06 eV. A harder search, from other random starts, agreed within 0.02 eV in 22 of 23 sampled cases, and lowered one O vacancy in a glass by 1.4 eV (23%). Both used only PET-MAD. Further starts from another learned potential lowered 5 of 50 cases by over 0.1 eV, by a median of 0.4 eV (19%) and up to 4.8, and the method says whether this case had those. No search annealed, so a lower form can still be missed, above all in a glass.", "notes": ["The barrier's shift is this form's, and not the defect's in general. In r²SCAN another form is as low, within 0.01 eV, and at this cell's density shifts it by +0.08 eV instead of −0.03.", "In LAK, r²SCAN and PBEsol the oxide's inner atoms hold a little charge at the Fermi level, in the tails of the electrode's states or in states of their own.", "The clean oxide has filled states of its own in its gap, 1.1 eV under the Fermi level in r²SCAN.", "With a free spin HSE06 makes a false magnet of this electrode (0.19 μB on its average atom), so its values here have no spin."], "conventions": "A formation energy exchanges atoms with H₂ molecules and O₂ molecules. Edges and peaks count from the Fermi level, and the near atoms' places from the defect, with z rising through the oxide from interface 1 to 2. The barrier runs from the Fermi level to the oxide's conduction edge. The bands' shift fades towards a far electrode because the two are shorted. The barrier's shift follows that of the bands back to the nearer interface, and a positive one raises the electrode's effective work function. A peak is one in the density of Kohn–Sham states on the oxide's atoms near the defect, between −5 and +2.8 eV, and isn't a charge transition level. An orbital of both spins that lay wholly on those atoms would count as two states.", "the_site_in_the_clean_stack_in_r²SCAN": [{"atom": "O351", "bonds_angstrom": ["Ti 2.11", "Zr 2.12", "Ti 2.14", "Ti 2.26"], "bader_charge": -1.4}], "formation_energy_eV": {"HSE06": 5.04, "LAK": 5.29, "r²SCAN": 5.24, "PBEsol": 4.78}, "electron_barrier_of_the_clean_interface_eV": {"HSE06": 0.96, "LAK": 0.74, "r²SCAN": 0.75, "PBEsol": 0.64}, "shift_of_that_barrier_eV": {"HSE06": -0.03, "LAK": -0.03, "r²SCAN": -0.03, "PBEsol": -0.02}, "agreement_of_the_functionals": {"formation_energy": "the same sign in all, with a spread of 0.51 eV, or 10% of its mean size", "shift_of_the_barrier": "within 0.02 eV of zero in some, with a spread of 0.01 eV"}, "relaxed_structure": {"r²SCAN": {"bonds_angstrom": {"H375": {"Ti12": 2.04, "Ti8": 2.05, "Zr339": 2.27, "Ti11": 2.28}}, "largest_move_of_a_host_atom_angstrom": {"within 5 Å": 0.08, "beyond": 0.03}, "near_atoms_angstrom": {"H375": [0.0, 0.0, 0.0], "Ti12": [1.51, 0.74, 1.15], "Ti8": [-1.51, 0.77, 1.15], "Zr339": [-0.04, 1.57, -1.64], "Ti11": [0.0, -1.94, 1.18], "N30": [0.01, 1.62, 2.27], "N29": [-1.49, -1.02, 2.27], "N33": [1.51, -1.03, 2.27], "O366": [-1.5, 2.51, -0.18], "O325": [-1.59, 0.49, -2.45], "O316": [1.02, -0.18, -2.78], "O356": [1.32, 2.65, -0.27], "O368": [2.96, -0.34, -0.02], "O373": [-3.01, -0.22, -0.04], "O355": [1.45, -2.71, -0.24], "O369": [-1.5, -2.78, -0.16], "Zr342": [2.49, -1.25, -1.77]}}}, "other_minima_without_the_electronic_search": {"r²SCAN": [{"eV_higher": 1.05, "bonded_to": "two Zr"}, {"eV_higher": 1.49, "bonded_to": "one N"}]}, "electrons": {"HSE06": {"oxide_edges_nearest_the_defect_in_the_clean_stack_eV": {"valence": -4.61, "conduction": 0.96}, "those_edges_as_the_layer_of_defects_shifts_them_eV": {"valence": -4.62, "conduction": 0.95}, "peaks_that_it_adds_in_that_gap": [{"eV": 0.61, "state": "empty", "states_on_the_near_atoms": 0.7, "mostly_on": ["Zr339", "H375"]}], "bader_electrons_gained_by_the_electrode": 0.37, "bader_charges": {"H375": -0.78, "Ti12": 1.67, "Ti8": 1.71, "Zr339": 2.56, "Ti11": 1.75}, "their_changes_from_the_clean_stack": {"Ti12": -0.16, "Ti8": -0.15, "Zr339": -0.15, "Ti11": -0.1}, "shift_of_the_oxide's_bands_eV_by_distance_from_that_interface": {"4 Å": -0.01, "7 Å": -0.02, "9 Å": -0.02, "12 Å": -0.01, "15 Å": -0.01}}, "LAK": {"oxide_edges_nearest_the_defect_in_the_clean_stack_eV": {"valence": -3.83, "conduction": 0.74}, "those_edges_as_the_layer_of_defects_shifts_them_eV": {"valence": -3.85, "conduction": 0.73}, "peaks_that_it_adds_in_that_gap": [{"eV": 0.45, "state": "empty", "states_on_the_near_atoms": 0.6, "mostly_on": ["H375", "Zr339"]}], "bader_electrons_gained_by_the_electrode": 0.33, "bader_charges": {"H375": -0.82, "Ti12": 1.71, "Ti8": 1.75, "Zr339": 2.56, "Ti11": 1.77}, "their_changes_from_the_clean_stack": {"Ti12": -0.14, "Ti8": -0.12, "Zr339": -0.14, "Ti11": -0.09}, "spin_on_the_near_atoms_muB": 0.0, "shift_of_the_oxide's_bands_eV_by_distance_from_that_interface": {"4 Å": -0.01, "7 Å": -0.02, "9 Å": -0.02, "12 Å": -0.01, "15 Å": -0.01}}, "r²SCAN": {"oxide_edges_nearest_the_defect_in_the_clean_stack_eV": {"valence": -3.71, "conduction": 0.75}, "those_edges_as_the_layer_of_defects_shifts_them_eV": {"valence": -3.72, "conduction": 0.73}, "peaks_that_it_adds_in_that_gap": [{"eV": 0.48, "state": "empty", "states_on_the_near_atoms": 0.7, "mostly_on": ["H375", "Zr339"]}], "bader_electrons_gained_by_the_electrode": 0.35, "bader_charges": {"H375": -0.78, "Ti12": 1.65, "Ti8": 1.69, "Zr339": 2.52, "Ti11": 1.72}, "their_changes_from_the_clean_stack": {"Ti12": -0.14, "Ti8": -0.13, "Zr339": -0.14, "Ti11": -0.09}, "spin_on_the_near_atoms_muB": 0.0, "shift_of_the_oxide's_bands_eV_by_distance_from_that_interface": {"4 Å": -0.02, "7 Å": -0.02, "9 Å": -0.02, "12 Å": -0.01, "15 Å": -0.01}}, "PBEsol": {"oxide_edges_nearest_the_defect_in_the_clean_stack_eV": {"valence": -3.24, "conduction": 0.64}, "those_edges_as_the_layer_of_defects_shifts_them_eV": {"valence": -3.25, "conduction": 0.63}, "peaks_that_it_adds_in_that_gap": [{"eV": 0.38, "state": "empty", "states_on_the_near_atoms": 0.7, "mostly_on": ["H375", "Zr339"]}], "bader_electrons_gained_by_the_electrode": 0.36, "bader_charges": {"H375": -0.71, "Ti12": 1.56, "Ti8": 1.6, "Zr339": 2.4, "Ti11": 1.62}, "their_changes_from_the_clean_stack": {"Ti12": -0.14, "Ti8": -0.13, "Zr339": -0.15, "Ti11": -0.09}, "spin_on_the_near_atoms_muB": 0.0, "shift_of_the_oxide's_bands_eV_by_distance_from_that_interface": {"4 Å": -0.01, "7 Å": -0.02, "9 Å": -0.01, "12 Å": -0.01, "15 Å": 0.0}}}, "run_times": ["search of the defect's forms with the learned potential PET-MAD (374 atoms): 363 s on 16 vCPUs (AMD EPYC).", "relaxation with r²SCAN, 6 runs (374 atoms): 123 to 1,135 s each on 32 vCPUs (AMD EPYC, AMD EPYC 9755, Intel Xeon).", "single point with r²SCAN, 4 runs (374 atoms): 703 to 1,307 s each on 32 vCPUs (AMD EPYC, AMD EPYC 9755).", "relaxations with a learned potential, and not DFT (374 atoms): 14 s on one shared H100.", "single point with HSE06, 2 runs (374 atoms): 148 to 2,319 s each on one H200.", "run in the DFT code that needed a larger machine (374 atoms): 2,895 s on 60 vCPUs (Intel Xeon).", "single point with HSE06 (374 atoms): 143 s on one H100.", "single point with LAK, 2 runs (374 atoms): 1,137 to 3,119 s each on 32 vCPUs (AMD EPYC, AMD EPYC 9755).", "single point with PBEsol, 2 runs (374 atoms): 508 to 1,359 s each on 32 vCPUs (AMD EPYC, AMD EPYC 9755)."]}